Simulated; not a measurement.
{"material": "amorphous Zr₉₁Ti₉ oxide", "family": "amorphous high-κ oxides", "design": {"base": "Zr", "second": "Ti", "second_percent": 9, "third": null, "third_percent": 0, "fourth": null, "fourth_percent": 0, "nitrogen": 0}, "nominal_atomic_percent": {"O": 66.67, "Ti": 3.0, "Zr": 30.33}, "method": "One cell of this glass, which learned potentials quenched from the melt and DFT then relaxed. One cell's values scatter about the glass's. Springs kept the hot anions from pairing. So fast a quench leaves more disorder than a real glass has, and the composition may really crystallise or unmix. VASP then calculated the cells in r²SCAN+rVV10 at one k-point, without spin. A cell counts as relaxed if no force is over 0.15 eV/Å. A learned potential proposes how the ions follow a strain or a field, and directions in which it slides are pinned. That can leave one cell's modulus a fifth too high. The moduli are Voigt's averages, an upper bound. Neighbours are counted within 1.32 times the cation's usual distance to its three nearest anions, and their means are over the cations. The mean bond length averages each kind of bond's median. The formation energy is from the elements' crystals and molecules, whose runs had their own cutoff and k-meshes, with no correction. The electrons' responses are plain r²SCAN's. The spectrum is of independent electrons on a finer mesh, with the empty bands raised by HSE06's shift. Tauc's line is fitted where α is 30,000 to 200,000 per cm, and no gap is given where it ends well below the cells' lowest transitions. The index is at 633 nm, from ε∞ in a finite field, with that spectrum's dispersion.", "check_against_measurements": {"summary": "Against measurements on dense films and bulk glasses of oxides and oxynitrides, this method's mean error, and its root-mean-square error in a change, were: density 1% low and 5% (45 cases); Young's modulus 18% low and 21% (29 cases); index 1% high and 3% (34 cases); dielectric constant κ 3% low and 37% (76 cases); Tauc gap 13% low and 23% (31 cases, and 1 with no value). Over amorphous materials of all sorts, they were 1% high and 2% for 50 bond lengths, and 1% high and 13% for 53 coordination numbers. No formation energy or thermal conductivity was compared.", "properties": {"density": {"bar": "met", "least_change_taken_as_resolved": "12%"}, "Young's modulus": {"bar": "missed, with an error in a change of 21% (23% among films), against a bar of 11% and 64% for predicting no change", "least_change_taken_as_resolved": "26%"}, "refractive index": {"bar": "missed, with an error in a change of 4.1% among films, against a bar of 3.5% and 19% for predicting no change", "least_change_taken_as_resolved": "7%"}, "dielectric constant κ": {"bar": "missed, with an error in a change of 37% (45% among films), against a bar of 15% and 90% for predicting no change", "least_change_taken_as_resolved": "57%"}, "Tauc gap": {"bar": "missed, with an error in a change of 23%, against a bar of 9% and 39% for predicting no change", "least_change_taken_as_resolved": "26%"}, "mean bond length": {"bar": "missed, with an error in a change of 2.7% among films, against a bar of 2% and 22% for predicting no change", "least_change_taken_as_resolved": "4%"}, "mean coordination number": {"bar": "missed, with an error in a change of 13% (15% among films), against a bar of 10% and 69% for predicting no change", "least_change_taken_as_resolved": "17%"}}}, "known_limit": "In the comparison with measurements, five of nine films with much La or Zr had a calculated κ of 1.6 to 1.8 times the measured one, though two of LaLuO₃ had a third too little. So a rise in κ that comes from adding either may not be real.", "atoms_in_the_cell": {"O": 66, "Ti": 3, "Zr": 30}, "density_g_per_cm3": 5.221, "youngs_modulus_gpa": 145.673, "mean_coordination": 6.485, "mean_bond_length_angstrom": 2.12, "formation_energy_ev_per_atom": -3.618, "static_dielectric_constant": 24.104, "refractive_index": 2.183, "tauc_gap_ev": 4.677, "bulk_modulus_gpa": 122.856, "shear_modulus_gpa": 55.926, "electronic_dielectric_constant": 4.593, "hse06_gap_between_levels_at_gamma_ev": 4.625, "failures": [], "structure_from_the_learned_potential": {"cubic_cell_side_angstrom": 10.801, "positions_angstrom": {"O": [[0.523, 9.305, 1.573], [7.053, 8.993, 5.59], [3.028, 2.051, 9.502], [6.806, 4.872, 0.504], [2.655, 0.117, 5.833], [9.384, 7.361, 2.248], [4.611, 10.743, 9.421], [10.174, 0.883, 3.95], [0.497, 2.495, 1.22], [3.771, 7.082, 5.66], [5.59, 3.651, 2.51], [5.687, 2.012, 0.42], [9.047, 4.097, 1.611], [5.079, 1.905, 4.38], [7.402, 0.825, 5.636], [7.634, 5.556, 8.419], [9.783, 9.97, 6.722], [2.409, 5.789, 7.865], [0.434, 5.369, 1.892], [8.524, 2.502, 10.542], [4.455, 5.753, 3.098], [9.686, 5.938, 10.428], [10.604, 8.141, 9.855], [5.107, 0.015, 2.455], [6.658, 8.896, 7.993], [10.449, 0.555, 9.937], [4.799, 3.907, 8.989], [2.207, 3.464, 7.077], [2.911, 3.421, 1.741], [4.482, 8.8, 0.627], [2.112, 7.312, 1.109], [1.936, 10.142, 9.748], [6.852, 7.39, 10.225], [4.437, 5.804, 0.485], [7.532, 3.847, 5.508], [1.082, 0.874, 7.738], [1.712, 4.864, 10.659], [4.351, 1.474, 7.267], [5.04, 6.92, 8.43], [3.99, 9.033, 7.686], [2.011, 4.656, 3.902], [2.715, 1.727, 3.63], [4.722, 9.479, 5.174], [7.264, 9.674, 3.102], [7.112, 0.957, 8.592], [8.909, 0.046, 1.396], [1.262, 7.019, 5.235], [10.082, 3.677, 4.028], [7.613, 2.035, 3.107], [9.198, 6.387, 4.903], [9.308, 7.254, 7.351], [9.229, 8.8, 4.352], [6.756, 9.958, 0.045], [10.179, 4.414, 6.956], [8.81, 9.618, 9.018], [0.546, 3.135, 9.193], [9.776, 1.794, 6.556], [6.277, 7.632, 2.249], [1.24, 9.075, 7.037], [4.215, 4.202, 5.566], [0.748, 9.533, 4.509], [7.319, 5.544, 3.183], [6.536, 6.396, 5.528], [3.003, 8.912, 3.221], [2.728, 0.63, 1.21], [1.161, 2.314, 5.365]], "Ti": [[6.043, 9.445, 1.584], [0.328, 2.883, 7.271], [5.772, 5.871, 1.8]], "Zr": [[3.344, 2.202, 5.628], [2.683, 8.835, 5.156], [7.821, 10.344, 7.201], [2.743, 5.427, 1.815], [1.481, 1.319, 10.55], [1.165, 2.979, 3.24], [5.906, 5.528, 9.566], [5.291, 1.802, 9.216], [2.527, 5.521, 5.913], [0.112, 9.782, 8.684], [0.116, 7.302, 0.868], [7.562, 7.675, 3.967], [8.724, 2.238, 4.732], [9.883, 9.984, 2.843], [0.518, 0.353, 5.75], [3.057, 10.761, 7.99], [2.649, 9.362, 1.406], [4.247, 1.96, 2.263], [5.833, 4.399, 4.416], [10.449, 8.058, 5.783], [5.286, 8.775, 9.498], [6.045, 10.771, 4.378], [8.454, 0.48, 10.338], [9.494, 5.377, 3.048], [8.654, 7.332, 9.296], [2.662, 4.196, 9.016], [10.489, 4.064, 0.105], [7.327, 3.04, 1.335], [8.475, 5.381, 6.577], [5.439, 7.944, 6.518]]}}, "structure_relaxed_by_dft": {"cubic_cell_side_angstrom": 10.778, "positions_angstrom": {"O": [[0.262, 9.353, 1.637], [7.112, 9.111, 5.494], [3.097, 2.084, 9.553], [6.774, 4.778, 0.581], [2.648, 0.112, 5.84], [9.115, 7.215, 2.226], [4.632, 10.694, 9.358], [10.016, 0.894, 4.057], [0.477, 2.499, 1.2], [3.94, 7.076, 5.488], [5.485, 3.214, 2.225], [6.311, 1.784, 0.021], [9.008, 3.971, 1.639], [4.955, 1.825, 4.369], [7.38, 0.901, 5.624], [7.675, 5.574, 8.471], [9.817, 9.803, 6.675], [2.564, 5.784, 7.785], [0.374, 5.361, 1.934], [8.747, 2.738, 10.291], [4.519, 5.424, 3.025], [9.639, 5.953, 10.438], [10.51, 8.17, 9.926], [5.238, 0.087, 2.379], [6.735, 8.875, 7.962], [10.38, 0.567, 10.003], [4.833, 3.902, 8.956], [2.179, 3.45, 7.068], [2.802, 3.379, 1.812], [4.438, 8.842, 0.596], [1.986, 7.324, 1.169], [1.921, 10.108, 9.812], [6.835, 7.353, 10.287], [4.436, 5.856, 0.473], [7.366, 3.862, 5.699], [1.099, 0.887, 7.823], [1.793, 4.874, 10.633], [4.301, 1.425, 7.219], [5.139, 6.888, 8.386], [4.033, 8.962, 7.63], [1.981, 4.625, 3.975], [2.53, 1.662, 3.69], [4.771, 9.536, 5.122], [7.4, 9.707, 2.975], [7.13, 1.004, 8.407], [8.56, 0.788, 1.461], [1.405, 7.043, 5.273], [10.039, 3.665, 4.046], [7.475, 2.45, 3.499], [9.272, 6.373, 4.868], [9.391, 7.209, 7.359], [9.313, 8.806, 4.211], [6.834, 9.869, 0.038], [9.903, 4.093, 6.768], [8.786, 9.702, 8.992], [0.611, 3.156, 9.167], [9.694, 1.539, 6.762], [6.182, 7.642, 2.374], [1.344, 9.135, 7.144], [4.277, 4.07, 5.481], [0.822, 9.476, 4.573], [7.213, 5.385, 3.232], [6.794, 6.576, 5.645], [3.014, 9.05, 3.15], [2.651, 0.615, 1.206], [1.017, 2.275, 5.437]], "Ti": [[6.019, 9.404, 1.529], [0.318, 2.794, 7.304], [5.798, 5.869, 1.819]], "Zr": [[3.246, 2.192, 5.661], [2.748, 8.847, 5.104], [7.894, 10.343, 7.112], [2.732, 5.379, 1.69], [1.434, 1.379, 10.481], [1.073, 3.017, 3.235], [5.953, 5.486, 9.598], [5.283, 1.803, 9.066], [2.711, 5.517, 5.817], [0.097, 9.773, 8.723], [10.744, 7.292, 0.968], [7.638, 7.681, 3.936], [8.773, 2.438, 5.129], [9.547, 10.262, 2.74], [0.517, 0.279, 5.774], [3.034, 10.638, 7.988], [2.515, 9.324, 1.32], [3.995, 1.792, 2.322], [5.866, 3.887, 4.196], [10.486, 8.001, 5.696], [5.317, 8.723, 9.446], [6.111, 0.006, 4.337], [8.302, 0.702, 10.184], [9.381, 5.294, 3.039], [8.626, 7.38, 9.272], [2.701, 4.211, 8.976], [10.306, 4.012, 0.046], [7.388, 2.815, 1.416], [8.352, 5.468, 6.576], [5.514, 7.977, 6.462]]}}, "run_times": ["melt and quench on the learned potential PET-MAD-S 1.6 (with VASP's single points, to correct its pressure), 6 runs (99 atoms): 4,613 to 10,746 s each on 4 vCPUs (AMD EPYC, Intel Xeon).", "r²SCAN+rVV10 relaxation in VASP, 6 runs (99 atoms): 344 to 1,028 s each on 16 vCPUs (AMD EPYC, Intel Xeon).", "r²SCAN response to a field in VASP, 4 runs (99 atoms): 1,100 to 2,241 s each on 16 vCPUs (AMD EPYC, Intel Xeon).", "r²SCAN+rVV10 force constants in VASP, 4 runs (99 atoms): 527 to 772 s each on 16 vCPUs (AMD EPYC, Intel Xeon).", "r²SCAN+rVV10 elastic constants in VASP, 6 runs (99 atoms): 901 to 1,405 s each on 16 vCPUs (AMD EPYC, Intel Xeon).", "HSE06 levels in VASP, 4 runs (99 atoms): 194 to 320 s each on 16 vCPUs (AMD EPYC, Intel Xeon).", "r²SCAN optical spectrum in VASP, 4 runs (99 atoms): 689 to 782 s each on 16 vCPUs (AMD EPYC, Intel Xeon)."]}